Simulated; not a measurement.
{"formula": "InSb3S6", "space_group": "P2_1/m", "property": "electric field gradients and quadrupole couplings", "method": {"name": "r²SCAN+rVV10", "program": "dft", "known_error": "In our tests on 74 crystals, 83 quadrupole couplings of various elements lay typically 10% from the measured ones, and within 25% four times in five, though small ones can be far off."}, "notes": ["The gradients are for atoms at rest. Vzz is the tensor's principal value of largest size. A coupling is the size of eQVzz/h, for the isotope's tabulated quadrupole moment Q (Stone, IAEA, INDC(NDS)-0833, 2021). A site's number counts its element's sites in the structure's order.", "Spin–orbit coupling is left out, which can move the gradients at and beside In and Sb. In our tests it moved some heavy elements' by next to nothing, and Bi's in Bi₂Se₃ by over half.", "The remaining notes are on the crystal's structure and ground state.", "The gap in r²SCAN+rVV10 is typically 20 to 30% too narrow, by our tests."], "values": {"sites": {"In": {"Vzz_1e21_V_per_m2": 17.2, "asymmetry": 0.46, "isotope": "115In", "quadrupole_coupling_size_MHz": 322, "highest_NQR_line_MHz": 52.7}, "Sb1": {"Vzz_1e21_V_per_m2": -18.8, "asymmetry": 0.28, "Vzz_axis": "at 57° to its shortest bond (to S)", "isotope": "121Sb", "quadrupole_coupling_size_MHz": 246, "highest_NQR_line_MHz": 72.8}, "Sb2": {"Vzz_1e21_V_per_m2": -17.8, "asymmetry": 0.19, "Vzz_axis": "towards a neighbouring S", "isotope": "121Sb", "quadrupole_coupling_size_MHz": 234, "highest_NQR_line_MHz": 69.6}, "Sb3": {"Vzz_1e21_V_per_m2": -16.9, "asymmetry": 0.11, "Vzz_axis": "at 39° to its shortest bond (to S)", "isotope": "121Sb", "quadrupole_coupling_size_MHz": 222, "highest_NQR_line_MHz": 66.4}, "S1": {"Vzz_1e21_V_per_m2": 4.94, "asymmetry": 0.01, "isotope": "33S", "quadrupole_coupling_size_MHz": 8.29, "highest_NQR_line_MHz": 4.14}, "S2": {"Vzz_1e21_V_per_m2": -7.32, "asymmetry": 0.27, "isotope": "33S", "quadrupole_coupling_size_MHz": 12.3, "highest_NQR_line_MHz": 6.21}, "S3": {"Vzz_1e21_V_per_m2": 5.93, "asymmetry": 0.13, "isotope": "33S", "quadrupole_coupling_size_MHz": 9.95, "highest_NQR_line_MHz": 4.99}, "S4": {"Vzz_1e21_V_per_m2": 8.86, "asymmetry": 0.6, "isotope": "33S", "quadrupole_coupling_size_MHz": 14.9, "highest_NQR_line_MHz": 7.86}, "S5": {"Vzz_1e21_V_per_m2": -14.6, "asymmetry": 0.55, "isotope": "33S", "quadrupole_coupling_size_MHz": 24.5, "highest_NQR_line_MHz": 12.8}, "S6": {"Vzz_1e21_V_per_m2": -8.36, "asymmetry": 0.79, "isotope": "33S", "quadrupole_coupling_size_MHz": 14.0, "highest_NQR_line_MHz": 7.72}}}, "structure": {"cell": {"a": 12.281, "b": 3.746, "c": 12.401, "beta": 104.09}, "sites": [["In", "2e", 0.055, 0.25, 0.2737], ["Sb", "2e", 0.2428, 0.25, 0.5917], ["Sb", "2e", 0.5589, 0.25, 0.1437], ["Sb", "2e", 0.8386, 0.25, 0.9449], ["S", "2e", 0.0228, 0.25, 0.8869], ["S", "2e", 0.2344, 0.25, 0.1989], ["S", "2e", 0.2786, 0.25, 0.8033], ["S", "2e", 0.5981, 0.25, 0.9575], ["S", "2e", 0.6254, 0.25, 0.4225], ["S", "2e", 0.9477, 0.25, 0.5994]], "relaxed_in": "r²SCAN+rVV10", "starting_structure": "a calculated one from the Alexandria database"}, "ground_state": {"method": "r²SCAN+rVV10", "program": "dft", "energy_above_hull_meV_per_atom": 104, "magnetic_order": "none"}, "notes_on_the_results": {"notes": ["By Löwdin's projections, Sb1's p orbital along the axis of Vzz holds 0.93 electrons, and the two across it 0.72 each on average; Sb2's p orbital along the axis of Vzz holds 0.85 electrons, and the two across it 0.75 each on average; Sb3's p orbital along the axis of Vzz holds 0.86 electrons, and the two across it 0.73 each on average. These counts move charge from anions to cations, so they compare only between sites with like neighbours, and to about 0.03 electron. In our tests such counts followed large changes of a gradient, but not always those of about 10%."]}, "run_times": {"this_property": ["r²SCAN+rVV10 single point with electric field gradients (20 atoms, 72 k-points): 17 s on 16 vCPUs (AMD EPYC).", "r²SCAN+rVV10 single point (20 atoms, 72 k-points): 20 s on 16 vCPUs (AMD EPYC).", "Together these used 9.9 vCPU-minutes."]}}